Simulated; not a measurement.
{"formula": "Cs2TiO2S", "space_group": "Cmcm", "property": "relaxed structure and formation energy", "method": {"name": "r²SCAN", "program": "dft", "known_error": "On oxides and halides in our tests, it missed measured formation enthalpies by 0.07 eV per atom and volumes by 1% on average. Its competing phases and elements may have used any of our builds. Put on one zero, their energies agreed within 0.13 meV per atom in nine of ten, but about one magnetic run in fifty ended in another state."}, "notes": ["A learned potential took the relaxation's first steps, and DFT finished it. No distortion of lower symmetry was looked for, except any that an order of spins or orbitals brings, so the crystal may be unstable against one.", "The hull is built from a list of measured and predicted phases of these elements, in the same method. Most of those were relaxed by a learned potential and then loosely by DFT, which in a few left the potential's cell as it was.", "In our tests the cohesive energies of 22 transition metals missed by 0.4 eV per atom on average, and a compound carries its elements' errors in proportion.", "Our list of phases has no other structure of this formula, so none was compared.", "The gap in r²SCAN is typically 20 to 30% too narrow, by our tests."], "structure": {"cell": {"a": 11.357, "b": 8.758, "c": 5.604}, "sites": [["Cs", "8g", 0.1733, 0.1615, 0.25], ["Ti", "4c", 0, 0.557, 0.25], ["O", "8e", 0.3907, 0, 0], ["S", "4c", 0, 0.82, 0.25]], "relaxed_in": "r²SCAN", "before_relaxation": {"source": "a calculated one, made by putting other elements into a structure from the Materials Project or the Crystallography Open Database and relaxing it with the learned potential PET-OMat", "space_group": "Cmcm", "cell": {"a": 11.457, "b": 8.951, "c": 5.644}, "sites": [["Cs", "8g", 0.1721, 0.1606, 0.25], ["Ti", "4c", 0, 0.5566, 0.25], ["O", "8e", 0.3904, 0, 0], ["S", "4c", 0, 0.8161, 0.25]]}}, "values": {"formation_energy_eV_per_atom": -2.342, "energy_above_hull_meV_per_atom": 0, "cohesive_energy_eV_per_atom": 4.79, "band_gap_eV": 2.96, "gap_is_direct": false, "least_direct_gap_eV": 3.12, "density_g_per_cm3": 4.5, "volume_Å3_per_atom": 23.23, "magnetic_order": "none", "dimensions_of_bonding": 3, "is_polar": false, "nearest_neighbours_Å": {"Ti–O": 1.94, "Ti–S": 2.3, "Cs–O": 3.17}, "neighbours": {"Cs": "4 O (2 at 3.17 and 2 at 3.36 Å), 4 S (2 at 3.43, 1 at 3.58 and 1 at 3.96 Å), 5 Cs (2 at 3.65, 1 at 3.94 and 2 at 3.98 Å) and 1 Ti at 3.82 Å", "Ti": "4 O at 1.94 Å and 1 S at 2.30 Å [TiO₄S square pyramid]", "O": "2 Ti at 1.94 Å (100° apart) and 4 Cs (2 at 3.17 and 2 at 3.36 Å)", "S": "1 Ti at 2.30 Å and 8 Cs (4 at 3.43, 2 at 3.58 and 2 at 3.96 Å)"}, "shortest_distances_of_other_pairs_Å": {"Ti–Ti": 2.97}, "lowest_mixture_of_other_formulas": [{"formula": "Cs2Ti2O5", "space_group": "C2/m", "share_of_atoms": 0.562, "formation_energy_eV_per_atom": -2.9, "structure_is_by_analogy": true}, {"formula": "Cs6Ti2OS6", "space_group": "P2_1/c", "share_of_atoms": 0.312, "formation_energy_eV_per_atom": -1.774, "structure_is_by_analogy": true}, {"formula": "Cs2S", "space_group": "Fm-3m", "share_of_atoms": 0.125, "formation_energy_eV_per_atom": -1.229, "structure_is_by_analogy": true}], "energy_above_that_mixture_meV_per_atom": -3}, "notes_on_the_results": {"notes": ["Through its 4 O and 1 S, Ti shares edges with 2 Ti. That count leaves out Cs.", "The formation energy is relative to bcc Cs, ω-Ti (lower in r²SCAN than its usual form), O₂ molecules and orthorhombic S₈.", "The Cs₂S in the mixture lies 5 meV per atom below a measured form, which is in space group Pnma (COD 1525329).", "No moments survive from a start with parallel spins.", "The band gap is indirect, from Γ to the zone-boundary point k = (1, 0, 0). The least direct gap lies at the zone-boundary point k = (1, 0, 0). Here k is in the reciprocal axes of the conventional cell."]}, "run_times": {"relaxation_and_ground_state": ["r²SCAN single point, 2 runs (12 atoms): 13 s (160 k-points) and 26 s (36 k-points, spin-polarised) on 4 vCPUs.", "r²SCAN relaxation (12 atoms, 36 k-points, 6 steps): 14 s on 4 vCPUs (AMD EPYC).", "r²SCAN single point with band energies, 2 runs (12 atoms, 36 k-points): 9 s (bands at 8 k-points) and 27 s (bands at 56 k-points) on 4 vCPUs.", "Together these used 5.9 vCPU-minutes."]}}